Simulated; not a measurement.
{"formula": "LiTlInF6", "space_group": "P312", "property": "band gap", "method": {"name": "HSE06, without phonons or spin–orbit coupling", "program": "dft", "known_error": "We have no test on such magnets, and in our tests on 44 magnetic insulators of 3d metals HSE06 missed the measured gap by 0.7 eV on average."}, "notes": ["Whether the gap is direct is judged in the zone of the magnetic cell, which is twice as large as the crystal's primitive cell and folds its bands.", "Spin–orbit coupling, which is left out, may narrow or close this gap.", "In our tests on 202 insulators with thallium, it took 0.15 eV off the gap in the median, and up to 1.0.", "HSE06 with spin–orbit coupling isn't set up here for magnets.", "The remaining notes are on the crystal's structure and ground state.", "r²SCAN can choose the wrong magnetic order, or give one to a crystal that really has none."], "caution": "The crystal's structure or ground state is in some doubt; see the notes after the results.", "values": {"band_gap_eV": 0.97, "gap_type": "indirect", "least_direct_gap_eV": 1.5, "band_gap_with_spin_orbit_eV": null, "sizes_of_the_largest_moments_within_atomic_spheres_μB": {"Tl": 0.27}}, "structure": {"cell": {"a": 5.379, "c": 5.093}, "sites": [["Li", "1a", 0, 0, 0], ["Tl", "1d", "1/3", "2/3", 0.5], ["In", "1e", "2/3", "1/3", 0], ["F", "6l", 0.3269, 0.0234, 0.2203]], "relaxed_in": "r²SCAN", "starting_structure": "a calculated one from the Alexandria database"}, "ground_state": {"method": "r²SCAN", "program": "dft", "energy_above_hull_meV_per_atom": 104, "band_gap_eV": 0.14, "band_gap_with_spin_orbit_eV": 0.14, "magnetic_order": "antiferromagnetic"}, "notes_on_the_results": {"notes": ["The remaining notes are on the crystal's structure and ground state.", "By the formula's charges, its Tl has a partly filled s shell, so in the real crystal those ions may split into two valences, and have no moments. In our tests the lowest forms of BaBiO₃, SrBiO₃ and BiO₂ had two Bi sites and no moments."]}, "run_times": {"this_property": ["HSE06 single point with band energies, 2 runs (18 atoms, 30 k-points, spin-polarised): 72 s (bands at 7 k-points) and 4.7 min (bands at 6 k-points) on 16 vCPUs (Intel Xeon)."]}}